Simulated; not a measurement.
{"formula": "CuFeO2", "space_group": "R-3m", "property": "the optical frequencies, with the atoms that move in each", "method": {"name": "lattice dynamics at Γ, starting from the crystal as relaxed in rev-vdW-DF2", "program": "VASP 6.6.1", "run_in": "rev-vdW-DF2", "as_run": ["VASP calculated the vibrations at Γ from displacements in rev-vdW-DF2, for the relaxed crystal, in its magnetic order."], "in_general": "The harmonic frequencies at the zone centre of the primitive cell are calculated in the ground state's own method and magnetic order, for a metal or an insulator. They leave out the longitudinal shift, anharmonicity and the rest of the zone, so they can't show that a crystal is stable. Against 15 or more crystals' measurements, r²SCAN's and HSE06's highest frequency was typically 2 or 3% off, more if soft. Our DFT code gives the force constants, or VASP the forces on displaced atoms, from which our own scripts take them. The scripts impose the crystal's symmetry and the acoustic sum rule, and find the modes.", "caveats": ["The ground state's runs didn't search the filling of the open d or f shell, so a state of lower energy, perhaps with a gap, may have been missed."]}, "notes": ["VASP calculated the vibrations at Γ from displacements in rev-vdW-DF2, for the relaxed crystal, in its magnetic order."], "values": {"lowest_optical_vibration_at_Γ_in_cm⁻¹": 134, "highest_vibration_at_Γ_without_the_longitudinal_shift_in_cm⁻¹": 668}, "structure": {"cell": {"a": 2.808, "c": 17.371}, "sites": [["Cu", "3a", 0, 0, 0], ["Fe", "3b", 0, 0, 0.5], ["O", "6c", 0, 0, 0.1073]], "relaxed_in": "rev-vdW-DF2", "starting_structure": "a measured one from the Crystallography Open Database"}, "notes_on_the_results": {"notes": ["Optical vibrations at Γ in cm⁻¹, each with the element that has the largest share of its kinetic energy: 134 (×2, 58% Cu), 362 (51% Cu), 433 (×2, 100% O), 567 (×2, 68% O), 627 (100% O), 668 (78% O).", "Each element's frequency in cm⁻¹, if one of its atoms moved in every primitive cell, all in step, with the other atoms held, as a root mean square over sites and directions: Cu 200, Fe 338 and O 510. That leaves out the forces between an atom and its own copies, the nearest 2.8 Å away, so an atom that moved alone could be far faster. The root mean square of all the frequencies at Γ, with the three acoustic ones as zero, is 411 cm⁻¹."]}, "run_times": {"this_calculation": ["VASP, rev-vdW-DF2 forces in one displaced cell for Γ phonons, 4 runs (4 atoms, 5,776 k-points, spin-polarised): 17 to 29 min each on 16 vCPUs, summing to 94 min."]}}